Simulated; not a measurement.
{"material": "A free film of polar orthorhombic (Pca2₁) Hf0.5Zr0.5O2 with (111) faces, 4 layers of cations thick, at its crystal's own lattice, with 4 × (H2O taken up) on each face of the cell, with 1 × (H⁺ taken off on the polarisation's positive face and H⁺ added on its negative one) in the cell", "series": ["A free film of polar orthorhombic (Pca2₁) Hf0.5Zr0.5O2 with (111) faces, at its crystal's own lattice, with 4 × (H2O taken up) on each face of the cell, with 1 × (H⁺ taken off on the polarisation's positive face and H⁺ added on its negative one) in the cell. What changes is the thickness.", "A free film of a compound in the phase polar orthorhombic (Pca2₁) with (111) faces, 4 layers of cations thick, at its crystal's own lattice, with 4 × (H2O taken up) on each face of the cell, with 1 × (H⁺ taken off on the polarisation's positive face and H⁺ added on its negative one) in the cell. What changes is the compound."], "method": "Plane-wave PAW DFT in VASP 6.6.1, with static nuclei and a 600 eV cutoff, on a neutral periodic film of Zr8Hf8O40H16 with 14 Å of vacuum and a dipole correction. It was cut from the crystal's r²SCAN+rVV10 structure (indexed on a cell of 5.248, 5.039 and 5.061 Å at 90.0°, 90.2° and 90.0°), with a face of 7.142 × 7.275 Å at 60.9°. Hf and Zr fill alternate planes, which cross the film. Energies are on a 1×2 k-mesh that is shifted off Γ. Levels are on a 2×2 one with Γ, which can miss a band's edge, and so are HSE06's energies, as differences from r²SCAN+rVV10's. One-shot HSE06 is HSE06's energy and levels on r²SCAN+rVV10's orbitals, without self-consistency. There is no vibrational energy, substrate or electrode. The learned potential PET-MAD, with an electrostatic term of ours, relaxed 1518 arrangements of a face on 1 cut of the crystal, with the inside held, and then 48 whole films. It also relaxed 7 starts made from the forms that like films take at another thickness or strain, in a smaller cell or in a like compound, or from its own with Hf and Zr exchanged. This film comes from such a start. With steps from PET-MAD, r²SCAN+rVV10 relaxed 5 structures, and this is the lowest that keeps the phase. The others ended +0.00, +0.04, +0.09 and +0.13 eV from it. No larger cell was searched, and no other phase unless this film or a like one fell into it. Every atom was free, with no symmetry. The other functionals' values are single points on that structure and on its crystal's. By our own marks, a film keeps its phase if at most a twentieth of its middle layers' bonds break, as few are new, and as vectors they lie within 0.35 Å of the crystal's on average. A bond that moves by over 1.2 Å counts as broken.", "known_errors": ["We have no measured energy for this sort of ending.", "The crystals' ionisation energies in HSE06, one-shot or self-consistent, against 9 from photoemission on oxides and GaN: 7% off on average (our mark is 10%), and 3 are too large in size; the changes between them are 71% off (mark 50%), and 24 of 27 go the right way. This missed our marks.", "A search with twice the effort, from another seed, found a lower form, by over 0.02 J/m², in 3 of 34 films with an ending or moved ions that keep their phase. The largest gain was 0.09 J/m², or 8% of their mean surface energy.", "The records give the forms so found, but a film with no such start may have missed as much.", "With hydrogen on the faces, the levels depend on which of several nearly tied arrangements is lowest. In 33 of our first 94 watered films with several forms, those within 0.1 eV of each other differed by over 0.5 eV in the vacuum's step, and by up to 1.9 eV, or 30% of an ionisation energy.", "In PBEsol, Quantum ESPRESSO's energies for each area differ from VASP's by 1.1% on average, in 82 of our bare films.", "On average over the 306 of our bare Hf0.5Zr0.5O2 films that had both, one-shot HSE06 differs from self-consistent HSE06 by 0.2% in the energy for each area, +0.05 eV (+0.6%) in the ionisation energy and +0.13 eV (+2.4%) in the gap."], "doubts": ["Some of these results are doubtful; see the notes after them."], "thickness_at_the_crystal's_density_nm": 1.18, "r²SCAN+rVV10_phase": "Of the 81 bonds that its middle has as cut, it has broken 0, and it has made 0 new. As vectors they lie 0.08 Å from the crystal's. The coordination there is 6.8. So it keeps its phase.", "energies": {"about": "The film's energy over that of its crystal and the gases, for the area of its two faces, so it's their mean. The cell takes up 8 H2O, as free molecules at 0 K.", "surface_energy_J_per_m2": {"r²SCAN+rVV10": -0.308, "r²SCAN": -0.329, "PBEsol": -0.398, "LDA": -0.738, "one-shot HSE06": -0.172}, "the_compound's_usual_phase": "monoclinic (P2₁/c)", "the_film's_energy_over_that_phase's_crystal_and_the_gases_meV_per_cation": {"r²SCAN+rVV10": -70.4, "r²SCAN": -62.0, "PBEsol": -85.7, "LDA": -218.1, "one-shot HSE06": 5.2}, "its_own_crystal's_part_of_that_meV_per_cation": {"r²SCAN+rVV10": 38.7, "r²SCAN": 54.6, "PBEsol": 55.2, "LDA": 43.3, "one-shot HSE06": 66.1}, "coverage": "8.81 × (H2O taken up) per nm²", "energy_of_the_change_from_the_bare_film_eV": {"for": "the whole cell", "r²SCAN+rVV10": -10.98, "r²SCAN": -9.709, "PBEsol": -9.743, "LDA": -13.037, "one-shot HSE06": -8.164, "methods_agree_on_the_sign": "yes"}}, "r²SCAN+rVV10_stress": {"about": "The film's stress beyond its crystal's, as the mean of its two faces. It's positive where a face would shrink, and x is along the cell's first axis.", "surface_stress_N_per_m": {"xx": 1.14, "yy": 0.73, "xy": -0.07}}, "r²SCAN+rVV10_polarisation": {"the_crystal's_bound_charge_by_formal_charges": "0.87 e on each face of the cell (31 μC/cm²), positive on the bottom", "opposite_charge_of_the_moved_ions_e": 1, "cations'_mean_shift_against_the_anions_along_x_y_and_the_normal_A": {"in_the_crystal": [0.204, -0.127, -0.16], "in_the_film's_middle": [0.218, -0.139, -0.18]}, "about_that_shift": "The film's is the crystal's, plus the mean change in each middle cation's offset from the centre of the 8 anions that are its nearest in the unstrained crystal.", "that_shift_in_the_middle_along_the_crystal's_as_percent_of_it": 109}, "levels_eV": {"the_top's_vacuum_over_the_bottom's": {"r²SCAN+rVV10": -0.95, "r²SCAN": -0.95, "PBEsol": -0.93, "LDA": -0.93}, "about_the_edges": "Against the vacuum beside each face. The film's own edges are its last filled and first empty levels, wherever in the film they lie. The crystal's edges are those of the bulk, placed by the mean potential at the middle layers' cations, so they leave out surface states and confinement.", "the_film's_own_edges": {"r²SCAN+rVV10": {"top": {"ionisation_energy": 5.37, "electron_affinity": 0.8}, "bottom": {"ionisation_energy": 6.32, "electron_affinity": 1.75}, "gap": 4.57}, "one-shot HSE06": {"top": {"ionisation_energy": 6.13, "electron_affinity": 0.53}, "bottom": {"ionisation_energy": 7.08, "electron_affinity": 1.49}, "gap": 5.59}}, "the_crystal's_edges": {"r²SCAN+rVV10": {"top": {"ionisation_energy": 5.32, "electron_affinity": 0.77}, "bottom": {"ionisation_energy": 6.27, "electron_affinity": 1.72}, "gap": 4.55}, "one-shot HSE06": {"top": {"ionisation_energy": 6.07, "electron_affinity": 0.29}, "bottom": {"ionisation_energy": 7.02, "electron_affinity": 1.24}, "gap": 5.78}}, "change_in_the_crystal's_ionisation_energy_from_the_bare_film_as_the_faces'_mean": {"r²SCAN+rVV10": -1.5, "one-shot HSE06": -1.5, "methods_agree_on_the_sign": "yes"}}, "r²SCAN+rVV10_structure": {"about": "Coordinations are Hoppe's effective ones, with their weighted bond lengths. An anion's charge is Bader's, with its hydrogens'. A face's anions are those down to 1.2 Å under its outer layer of cations.", "space_group_within_0.05_A": "P1", "its_cut_leaves_two_like_faces": false, "the_crystal": {"coordination": 6.8, "bond_A": 2.139, "bader_charge_e": 2.67, "anions": ["4 O on 3 cations at 2.11 Å, -1.33 e", "4 O on 4 cations at 2.18 Å, -1.35 e"]}, "layers_of_cations_from_the_top": {"coordination": [6.7, 6.8, 6.8, 6.9], "bond_A": [2.141, 2.14, 2.142, 2.162], "bader_charge_e": [2.67, 2.67, 2.68, 2.67]}, "spacings_between_them_A": [2.939, 2.94, 2.933], "their_changes_from_the_crystal's_percent": [-0.3, -0.3, -0.5], "each_face's_anions_and_any_foreign_ones_inside": {"top": ["4 O on 3 cations at 2.13 Å, -1.32 e", "2 O on 4 cations at 2.17 Å, -1.34 e", "1 OH on 1 cation at 2.19 Å, -0.69 e", "2 OH on 2 cations at 2.21 Å, -0.70 e", "1 OH2 on 0 cations, -0.02 e", "2 OH2 on 1 cation at 2.32 Å, +0.01 e"], "bottom": ["4 O on 3 cations at 2.13 Å, -1.31 e", "2 O on 4 cations at 2.19 Å, -1.34 e", "1 OH on 1 cation at 2.10 Å, -0.70 e", "3 OH on 2 cations at 2.27 Å, -0.70 e", "1 OH on 3 cations at 2.28 Å, -0.68 e", "1 OH2 on 1 cation at 2.36 Å, +0.01 e"]}, "cell_A": [[7.142, 0.0, 0.0], [3.541, 6.355, 0.0], [0.0, 0.0, 30.1]], "fractional_positions": {"H": "0.3679 0.0965 0.7679; 0.2700 0.1144 0.7186; 0.5949 0.8330 0.7163; 0.4844 0.2294 0.7077; 0.8278 0.7257 0.6984; 0.9621 0.2740 0.6974; 0.4711 0.4401 0.6850; 0.9730 0.0088 0.6769; 0.3204 0.7993 0.6739; 0.9555 0.1285 0.2697; 0.7599 0.9256 0.2617; 0.3769 0.8380 0.2601; 0.8359 0.4374 0.2583; 0.5910 0.4086 0.2537; 0.0234 0.6064 0.2471; 0.2388 0.5982 0.2321", "O": "0.4080 0.0754 0.7371; 0.7051 0.7033 0.7019; 0.0978 0.1593 0.6876; 0.5513 0.2857 0.6872; 0.9152 0.9318 0.6601; 0.3807 0.6736 0.6557; 0.9809 0.5428 0.6396; 0.4615 0.0047 0.6360; 0.7858 0.3410 0.6235; 0.3380 0.3736 0.6007; 0.7949 0.8564 0.5877; 0.1589 0.9569 0.5865; 0.5763 0.6394 0.5623; 0.0575 0.3404 0.5516; 0.6493 0.2218 0.5472; 0.1322 0.6761 0.5405; 0.4599 0.0217 0.5254; 0.9917 0.0468 0.5011; 0.4555 0.5413 0.4914; 0.8230 0.6396 0.4880; 0.2381 0.3193 0.4634; 0.7086 0.0317 0.4531; 0.3103 0.9086 0.4501; 0.7960 0.3593 0.4446; 0.1144 0.7095 0.4317; 0.6526 0.7329 0.4027; 0.1129 0.2261 0.3928; 0.4705 0.3293 0.3911; 0.8951 0.9994 0.3644; 0.3454 0.7410 0.3604; 0.9775 0.6003 0.3536; 0.4518 0.0443 0.3443; 0.7500 0.4081 0.3420; 0.3086 0.4175 0.3065; 0.7735 0.9046 0.2934; 0.0867 0.0596 0.2884; 0.4485 0.7111 0.2775; 0.9067 0.5029 0.2739; 0.6851 0.2615 0.2602; 0.0950 0.6954 0.2416", "Hf": "0.6622 0.6765 0.6239; 0.6505 0.1522 0.6183; 0.3259 0.3531 0.5249; 0.3101 0.8461 0.5221; 0.9853 0.0363 0.4264; 0.9717 0.5301 0.4248; 0.6478 0.7150 0.3299; 0.6270 0.2156 0.3268", "Zr": "0.1408 0.2212 0.6184; 0.1239 0.7011 0.6107; 0.8024 0.8998 0.5175; 0.7930 0.3859 0.5163; 0.4645 0.5809 0.4216; 0.4501 0.0699 0.4173; 0.1181 0.2910 0.3262; 0.1310 0.7530 0.3174"}}, "notes_on_the_results": {"doubts": ["Some of its molecules are on no cation, and can turn at little cost, so its levels and the vacuum's step are those of just one of many nearly tied arrangements."]}, "run_times": ["a crystal's r²SCAN+rVV10 relaxation in VASP, with steps from PET-MAD, 2 runs (12 atoms): 255 to 281 s each on 16 vCPUs (AMD EPYC, Intel Xeon).", "a search of the faces with the learned potential PET-MAD, 5 runs (48 to 72 atoms): 169 to 2,048 s each on 16 vCPUs (AMD EPYC, Intel Xeon).", "a film's r²SCAN+rVV10 relaxation in VASP, with steps from PET-MAD, 8 runs (48 to 72 atoms): 458 to 1,658 s each on 16 vCPUs (AMD EPYC, Intel Xeon).", "relaxations with the learned potential PET-MAD, 4 runs (48 to 72 atoms): 31 to 47 s each on 8 vCPUs (Intel Xeon).", "a film's single points in VASP, in r²SCAN+rVV10, r²SCAN, PBEsol and the LDA, with Bader's charges by critic2, 2 runs (48 to 72 atoms): 1,009 to 1,184 s each on 16 vCPUs (AMD EPYC).", "a film's one-shot HSE06 single point in VASP, after one in r²SCAN+rVV10, 2 runs (48 to 72 atoms): 721 to 1,427 s each on 16 vCPUs (AMD EPYC).", "a crystal's single points in VASP, in r²SCAN+rVV10, r²SCAN, PBEsol and the LDA, with Bader's charges by critic2 (12 atoms): 248 s on 8 vCPUs (AMD EPYC).", "a crystal's one-shot HSE06 single point in VASP, after one in r²SCAN+rVV10, 3 runs (12 atoms): 174 to 248 s each on 8 vCPUs (AMD EPYC).", "a crystal's single points in VASP, in r²SCAN+rVV10, r²SCAN, PBEsol and the LDA, with Bader's charges by critic2, 2 runs (12 atoms): 169 to 322 s each on 16 vCPUs (AMD EPYC).", "a film's HSE06 single point in VASP, after one in r²SCAN+rVV10 (48 atoms): 5,458 s on 32 vCPUs (AMD EPYC).", "a crystal's HSE06 single point in VASP, after one in r²SCAN+rVV10 (12 atoms): 1,592 s on 32 vCPUs (AMD EPYC).", "a molecule's r²SCAN+rVV10 relaxation in VASP, and its single points in the other functionals (3 atoms): 457 s on 16 vCPUs (AMD EPYC)."]}